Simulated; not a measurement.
{"film": "amorphous In–Ga–Zn oxide (In:Ga:Zn = 4:2:3)", "defect": "one added H", "method": "Plane-wave PAW DFT in VASP 6.6.1, with the potentials In_d, Ga_d_GW, Zn, O and H, at 450 eV, in a periodic amorphous cell of about 72 metal atoms, made self-consistent at the one k-point (¼, ¼, ¼). Each run begins with a rough one in PBEsol, which in a charged cell gives a BRMIX warning, as it starts from neutral atoms. Every run is a single point at a structure that r²SCAN relaxed in our DFT code, in a cell that a learned potential had quenched. A defect's structure is a minimum from a search about one site. It needn't be the lowest there, nor its charge the stable one. The cell has one defect for about 100 O, and a uniform background cancels any charge. Its O are matched to the perfect film's by the least movement, which also names any vacant site, and a distance from the defect is from the nearest of that site and its H. r²SCAN and LAK are meta-GGAs, and HSE06 is a screened hybrid. A shift is a core electron's binding energy, as XPS sees it, less its element's mean in the perfect cell. An initial-state shift has no hole, and is that of the depth of r²SCAN's 1s level, for the metals too. A shift with the hole comes from the cost in total energy of taking an electron from one atom's O 1s, In 3d, Ga 2p or Zn 2p shell and out of the cell, while the valence electrons relax, without spin, and the atoms and the other core electrons are held. That cost less the 1s level's depth is set against its mean over eight O, or two atoms of that metal, drawn at random from the perfect cell, and the difference is added to the initial-state shift. A defect's cell is aligned with the perfect one on the levels of the half of the atoms that lie furthest from the defect. The atoms described are any hydroxyl's O, the nearest metal to any H on metal and, where electrons are trapped, the nearby metal or pair of metals whose spheres gain most s electrons in r²SCAN. Beside an H, those must also match the metals that hold the electrons in our DFT code. If that leaves no O or no metal, the most changed one is added, which is that within 4 Å whose 1s level the defect moves most, up or down. In, Ga and Zn count as bonded to O within 2.65, 2.35 and 2.5 Å, and to H within 2.45, 2.2 and 2.25, and H to O within 1.3.", "film's_making": "The film is modelled by 6 cubic, periodic and stoichiometric cells of 168 atoms, with no surface and no hydrogen of their own. A learned potential cooled each from a melt, at 10 K/ps from 1,900 to 700 K, at no pressure. 2 more of this film's cells were dropped for beginning to crystallise. r²SCAN relaxed the cells to zero pressure, though a cube keeps a shear stress of about 1 GPa, and aged them: it put a vacancy (neutral, and +2) or a proton at each O, or a hydride beside each metal atom, relaxed, undid that and relaxed again, and kept any form that was over 0.04 eV lower with no O–O or metal–metal bond. A wider search can still find lower ones. A sputtered or ALD film isn't made so, and its structure may differ.", "known_errors": "An initial-state shift can have the wrong sign beside a defect: in our first 450 or so defects, r²SCAN's hole added 0.4 to 1.0 eV at a hydroxyl, and took 0.3 to 1.0 eV from a metal with trapped electrons, 0.2 ± 0.1 from a hydride's metal and 0.1 ± 0.2 from an O beside a vacancy. Beside a charged defect that was alone, with no free carriers, the shifts would be roughly 0.2 eV higher for each positive charge and lower for each negative one, which can be 100% of them, and that isn't added. The few drawn atoms leave the zero of the shifts with a hole unsure by about 0.04 eV, or 8% of a shift of 0.5 eV. In five defects' cells, a cutoff of 600 eV or four k-points moved r²SCAN's shifts by at most 0.01 eV, or 2% of their mean size. Between gases, such shifts were within about 5% of those of PySCF with all electrons, though each metal had only two or three gases. No larger cell was tried, and no second code has repeated a film.", "lab_check": "Against hydroxyls' measured O 1s shifts in eight crystalline hydroxides and oxyhydroxides, r²SCAN's were 14% (0.16 eV) off on average, mostly too small, which passes our bar of 25%. LAK's and HSE06's were 12% off. In amorphous InGaZnO₄, ZnGa₂O₄ and ZnAl₂O₄, seven separations of O 1s from a metal's line, less the same in that metal's own oxide, were 92% (0.23 eV) off in r²SCAN, which misses that bar, though the sources themselves scatter by 0.1 to 0.3 eV. The shifts of metal–metal bonds in GaSe and InSe had the right sign and were 33% too small, but are too few for a test. No shift at a vacancy or a hydride was checked.", "series": "XPS shifts: added H atoms in amorphous In–Ga–Zn oxide (In:Ga:Zn = 4:2:3)", "cell": {"name": "cell 6, site 86", "atoms_with_no_defect": "In32 Ga16 Zn24 O96", "side_Å": 13.03, "film's_density_g/cm³": 6.04}, "charge": "+1", "hydrogen_is": "a hydroxyl", "atoms_within_4_Å_of_the_defect_or_described_below,_by_their_numbers_in_this_cell,_xyz_in_Å": "H 168: 0.00 0.00 0.00; O 121: 0.93 -0.35 -0.08; O 86: -1.53 0.68 0.59; Ga 37: 1.54 -0.31 1.71; Zn 64: 1.84 0.95 -1.18; O 101: 0.97 1.53 2.13; Ga 47: -2.75 -0.60 0.11; O 147: 0.08 -0.99 2.69; In 9: -1.01 1.01 2.74; O 81: 1.43 2.76 -0.47; O 160: -1.16 1.82 -2.34; Zn 53: -2.27 2.20 -0.59; Zn 62: 0.19 3.11 0.96; O 148: 0.21 -3.46 0.23; O 83: 1.67 0.35 -3.04; O 151: 2.45 -2.16 1.40; In 18: -0.89 -2.82 2.06; O 145: -3.08 -0.92 -1.66; O 127: -2.67 -2.17 1.11; Ga 36: 1.99 -3.14 -0.11; O 92: 3.31 0.23 2.11; In 19: 0.16 3.38 -2.10; O 138: -1.11 3.82 -0.37", "atoms": [{"line": "O 1s of atom 121", "is": "a hydroxyl's O", "neighbours_(and_how_many_O_each_metal_has)": "Ga at 1.89 Å (5 O), Zn at 1.93 Å (4 O); H at 0.995 Å", "from_the_defect_Å": 0.99, "in_the_perfect_film": "Ga at 1.85 Å (5 O), Zn at 1.89 Å (4 O), Ga at 1.89 Å (4 O)", "moved_from_there_Å": 0.56, "initial-state_shift_in_r²SCAN_eV": 0.68, "of_which_the_change_from_the_perfect_film_eV": 0.63, "shift_with_the_hole_eV": {"r²SCAN": 1.48, "LAK": 1.59, "HSE06": 1.5}}, {"line": "Ga 2p of atom 36", "is": "the most changed metal within 4 Å", "neighbours": "O at 1.81, 1.84, 1.85 and 1.93 Å; nearest metal Ga at 3.15 Å", "from_the_defect_Å": 3.72, "in_the_perfect_film": "O at 1.82, 1.84, 1.86 and 1.89 Å; nearest metal Ga at 2.94 Å", "moved_from_there_Å": 0.71, "initial-state_shift_in_r²SCAN_eV": 0.35, "of_which_the_change_from_the_perfect_film_eV": 0.25, "shift_with_the_hole_eV": {"r²SCAN": 0.36, "LAK": 0.37, "HSE06": 0.37}}], "other_atoms_within_4_Å": {"columns": "the atom (and its neighbours), its distance from the defect in Å, its initial-state shift in r²SCAN, and the change in that from the perfect film, in eV", "rows": ["O 86 (InGaZn) 1.77 0.03 0.27", "Ga 37 (5 O) 2.33 0.26 -0.02", "Zn 64 (4 O) 2.39 0.25 0.16", "O 101 (In2GaZn) 2.79 0.12 -0.15", "Ga 47 (4 O) 2.82 0.04 0.05", "O 147 (In2Ga) 2.87 0.13 -0.05", "In 9 (6 O) 3.09 0.25 0.02", "O 81 (InZn3) 3.15 -0.11 -0.07", "O 160 (InGaZn) 3.18 -0.46 0.00", "Zn 53 (5 O) 3.22 -0.72 0.02", "Zn 62 (4 O) 3.26 0.35 -0.03", "O 148 (In2GaZn) 3.48 0.29 0.04", "O 83 (InZn3) 3.49 0.44 -0.03", "O 151 (Ga3Zn) 3.55 0.63 0.41", "In 18 (6 O) 3.61 -0.17 0.06", "O 145 (InGaZn) 3.61 -0.08 0.01", "O 127 (In2GaZn) 3.62 0.25 0.07", "O 92 (In2Ga2, was InGa3) 3.93 0.05 -0.27", "In 19 (5 O) 3.98 -0.22 -0.04", "O 138 (InZn3) 3.99 -0.29 -0.02"]}, "initial-state_shifts_in_r²SCAN_of_the_cell's_95_O_other_than_a_hydroxyl's": {"mean_change_from_the_perfect_film_of_the_12_within_4_Å_eV": 0.02, "greatest_eV": {"here": 0.9, "at_the_same_sites_in_the_perfect_film": 0.78}, "number_over_+0.8_eV": {"here": 1, "at_the_same_sites_in_the_perfect_film": 0}}, "rough_addition_to_the_shifts_beside_the_defect_if_it_were_alone,_with_no_background_or_free_carriers,_as_a_point_charge_in_the_film's_calculated_static_permittivity_eV": 0.2, "mean_seconds_for_one_hole_on_16_vCPUs,_with_the_last_two_starting_from_r²SCAN's_orbitals": {"the start in PBEsol": 234, "r²SCAN": 379, "LAK": 515, "HSE06": 2222}, "run_times": ["r²SCAN ground state, with core levels and field gradients, in VASP, 2 runs (168 to 169 atoms): 496 to 1,279 s each on 16 vCPUs (AMD EPYC).", "single points with a core hole in r²SCAN, then LAK, then HSE06, in VASP, 2 runs (169 atoms): 2,752 to 3,950 s each on 16 vCPUs (AMD EPYC, Intel Xeon).", "LAK ground state, with core levels and field gradients, in VASP (169 atoms): 721 s on 16 vCPUs (Intel Xeon).", "HSE06 ground state, with core levels and field gradients, in VASP (169 atoms): 3,475 s on 16 vCPUs (AMD EPYC)."]}